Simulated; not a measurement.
{"material": "Ti₃Pt₅ on Ge(001)", "family": "metallic compounds on silicon and germanium", "design": {"semiconductor": "Ge", "face": "(001)", "contact": "Ti3Pt5"}, "name": "Ti₃Pt₅ on Ge(001)", "semiconductor": "Ge", "semiconductor_face": "(001)", "contact": "Ti3Pt5", "contact_structure": "relaxed from COD 1522192", "contact_space_group": "Ibam", "spin": "none, so any magnetic order is left out", "terminating_element": null, "segregated_element": null, "method": "Periodic cells of alternating semiconductor and contact, each with two interfaces and its own orientation of the contact, which takes the strain. The learned potential PET-MAD chose each cell's endings and arrangement. Our DFT code then relaxed all but the semiconductor's middle in r²SCAN (PAW, 480 eV). A barrier joins r²SCAN's Fermi level to the bulk's HSE06 band edges through the electrostatic potential in that middle, with spin–orbit coupling in the valence edge. It and the interface energy are means of the cell's two interfaces. The interface energy is against the bulk semiconductor and the strained contact, whose strain energy is the learned potential's, at the chemical potentials given, which are in the middle of any range that is left free, and against the pure element for any added atoms. That with no reservoir has each cell at the potentials that favour it least, of those that the two crystals allow. A relaxation has settled once its forces are under 0.12 eV/Å and the next step promises under 0.03 eV, or once they are under 0.35 eV/Å and two steps have gained under 0.03 eV.", "check_against_measurements": {"summary": "This method failed its comparison with measurements on such contacts. Against published barriers of 12 compound contacts on Si and Ge, half of them sputtered nitrides and most with one reading, it was 0.30 eV off (root mean square). The difference between two contacts was 0.36 eV off, which is worse than the 0.26 eV of predicting none, and had the right sign in only 7 of 18 pairs that differ by 0.2 eV or more. Three of the nitrides, including the worst miss, had an amorphous layer at the interface, which the calculation lacks, but it fails without them too. SiGe and interface energies are unchecked. So these values are this method's, and aren't known to be a real contact's.", "properties": {}}, "known_limit": "In the comparison with measurements, six of the seven contacts on Ge whose electron barriers were calculated under 0.35 eV measure 0.49 to 0.60 eV. So a low calculated electron barrier on Ge, or a high one for holes, is probably not a real contact's.", "notes": ["every interface is clean and at 0 K; the search lets the outer 3 to 4 Å of each crystal mix, which for a reactive metal can take up most or all of the contact, as that may be only 11 Å thick", "the search is short and can miss the lowest arrangement, and the barriers have no image lowering or band bending", "the k-mesh is shifted to leave out the zone's centre, so states at a band's very edge aren't sampled; a negative barrier means that the Fermi level lies in the band, and its size is rough", "VASP supplied the band edges' small steps from the k-mesh to the true extrema, and the spin–orbit shift"], "caution": "Some of these results are doubtful; see the notes after them.", "electron_barrier_eV": 0.44, "hole_barrier_eV": 0.22, "hse06_band_gap_eV": 0.65, "interface_energy_J_per_m2": 0.83, "interface_energy_with_no_reservoir_J_per_m2": 1.09, "values_are": "means over the cells", "cells_without_a_result": 0, "barrier_standard_error_eV": 0.08, "barrier_standard_error_is": "from the 0.14 eV by which such a contact's cells usually scatter", "chemical_potentials_against_the_elements_eV": {"Ge": 0.0, "Ti": -1.37, "Pt": -0.82}, "cells": [{"contact_face": "(001)", "contact_strains_percent": [4.1, 3.3], "area_angstrom2": 64.4, "formula": "Ge60Pt34Ti22", "electron_barrier_eV": 0.29, "hole_barrier_eV": 0.36, "interface_energy_J_per_m2": 0.72, "k_mesh": [6, 2, 1], "largest_force_eV_per_angstrom": 0.088, "relaxation_settled": true, "thickest_mixed_layer_angstrom": 0.0, "contact_atoms": 56, "contact_atoms_over_3.6_angstrom_from_the_semiconductors": 38, "structure_from_the_learned_potential": {"lattice_angstrom": [[4.013, 4.013, 0.0], [-8.027, 8.027, 0.0], [1.977, -2.015, 35.089]], "species": ["Ti", "Pt", "Ti", "Pt", "Pt", "Pt", "Pt", "Pt", "Ti", "Ti", "Ti", "Ti", "Pt", "Pt", "Pt", "Pt", "Ge", "Ge", "Ge", "Ge", "Ge", "Ge", "Ge", "Ge", "Ge", "Ge", "Ge", "Ge", "Ge", "Ge", "Ge", "Ge", "Ge", "Ge", "Ge", "Ge", "Ge", "Ge", "Ge", "Ge", "Ge", "Ge", "Ge", "Ge", "Ge", "Ge", "Ge", "Ge", "Ge", "Ge", "Ge", "Ge", "Ge", "Ge", "Ge", "Ge", "Ge", "Ge", "Ge", "Ge", "Ge", "Ge", "Ge", "Ge", "Ge", "Ge", "Ge", "Ge", "Ge", "Ge", "Ge", "Ge", "Ge", "Ge", "Ge", "Ge", "Pt", "Pt", "Pt", "Pt", "Ti", "Ti", "Ti", "Ti", "Pt", "Pt", "Pt", "Pt", "Ti", "Pt", "Pt", "Ti", "Ti", "Pt", "Pt", "Ti", "Pt", "Pt", "Ti", "Ti", "Ti", "Pt", "Pt", "Pt", "Pt", "Ti", "Pt", "Pt", "Ti", "Pt", "Pt", "Ti", "Pt", "Pt", "Ti", "Ti"], "cartesian_positions_angstrom": [[0.018, 8.029, -13.622], [-4.048, 8.028, -13.602], [2.021, 2.01, -13.577], [0.077, 4.021, -13.598], [-1.95, 9.966, -13.557], [-3.995, 12.042, -13.545], [-2.027, 2.085, -13.554], [-1.992, 6.022, -13.551], [-5.979, 7.843, -11.735], [2.013, 4.208, -11.729], [-2.328, 7.957, -11.709], [-1.647, 4.098, -11.706], [-4.083, 10.016, -11.607], [0.081, 2.03, -11.606], [-0.002, 6.372, -11.511], [-3.989, 5.672, -11.511], [2.011, 2.007, -10.057], [-2.007, 9.973, -9.963], [-1.99, 2.076, -9.959], [-1.996, 6.023, -9.917], [2.017, 4.016, -8.566], [-6.012, 8.027, -8.566], [-2.033, 8.02, -8.468], [-1.961, 4.028, -8.466], [4.021, 4.017, -7.149], [0.008, 8.031, -7.107], [-4.046, 8.036, -7.09], [0.049, 4.012, -7.089], [0.006, 1.994, -5.687], [0.008, 6.025, -5.679], [-4.019, 6.022, -5.68], [-4.017, 10.052, -5.687], [-2.007, 10.033, -4.257], [2.007, 2.007, -4.257], [2.007, 6.02, -4.257], [-2.007, 6.02, -4.257], [-6.02, 8.027, -2.838], [2.007, 4.013, -2.838], [-2.007, 4.013, -2.838], [-2.007, 8.027, -2.838], [0.0, 8.027, -1.419], [-4.013, 8.027, -1.419], [4.013, 4.013, -1.419], [0.0, 4.013, -1.419], [-4.013, 6.02, 0.0], [-4.013, 10.033, 0.0], [0.0, 2.007, 0.0], [0.0, 6.02, 0.0], [2.007, 6.02, 1.419], [-2.007, 6.02, 1.419], [-2.007, 10.033, 1.419], [2.007, 2.007, 1.419], [-2.007, 4.013, 2.838], [-2.007, 8.027, 2.838], [-6.02, 8.027, 2.838], [2.007, 4.013, 2.838], [4.013, 4.013, 4.257], [0.0, 4.013, 4.257], [0.0, 8.027, 4.257], [-4.013, 8.027, 4.257], [-0.005, 1.999, 5.679], [-0.003, 6.026, 5.679], [-4.034, 6.025, 5.687], [-4.001, 10.028, 5.687], [-6.019, 9.985, 7.089], [-2.018, 6.055, 7.089], [2.001, 6.012, 7.106], [-2.012, 10.026, 7.149], [-2.005, 4.042, 8.467], [1.988, 3.968, 8.468], [-6.029, 8.017, 8.568], [-2.014, 8.02, 8.568], [-0.011, 4.009, 9.916], [3.936, 4.001, 9.961], [-3.957, 4.023, 9.962], [-4.024, 8.026, 10.058], [-0.365, 2.012, 11.509], [0.341, 6.005, 11.509], [-4.051, 9.958, 11.605], [-4.002, 6.094, 11.608], [1.917, 3.667, 11.708], [-1.939, 4.353, 11.708], [-1.827, 7.996, 11.733], [-6.221, 8.04, 11.734], [-0.013, 4.008, 13.552], [-2.019, 10.022, 13.541], [-3.947, 3.972, 13.559], [3.926, 4.041, 13.56], [-4.025, 8.025, 13.58], [-6.039, 9.967, 13.601], [-2.01, 6.072, 13.605], [1.996, 6.014, 13.619], [0.295, 2.01, 15.595], [-2.0, 3.691, 15.572], [-5.706, 7.986, 15.563], [-4.029, 5.699, 15.557], [-2.346, 8.056, 15.564], [1.976, 4.319, 15.574], [-4.02, 10.349, 15.56], [-0.317, 6.011, 15.598], [-4.027, 8.02, 17.541], [-0.014, 4.006, 17.545], [-5.991, 9.994, 17.546], [-2.021, 10.028, 17.545], [0.006, 8.002, 17.546], [1.996, 6.015, 17.548], [-2.056, 6.051, 17.547], [3.986, 4.03, 17.549], [-1.7, 8.03, 19.532], [-3.992, 9.695, 19.526], [0.298, 5.995, 19.518], [1.989, 3.704, 19.498], [-0.321, 2.022, 19.52], [-4.06, 6.344, 19.526], [-2.012, 4.316, 19.498], [-6.35, 8.019, 19.536]]}, "structure_relaxed_in_r2scan": {"lattice_angstrom": [[4.013, 4.013, 0.0], [-8.027, 8.027, 0.0], [1.981, -2.016, 35.036]], "species": ["Ti", "Pt", "Ti", "Pt", "Pt", "Pt", "Pt", "Pt", "Ti", "Ti", "Ti", "Ti", "Pt", "Pt", "Pt", "Pt", "Ge", "Ge", "Ge", "Ge", "Ge", "Ge", "Ge", "Ge", "Ge", "Ge", "Ge", "Ge", "Ge", "Ge", "Ge", "Ge", "Ge", "Ge", "Ge", "Ge", "Ge", "Ge", "Ge", "Ge", "Ge", "Ge", "Ge", "Ge", "Ge", "Ge", "Ge", "Ge", "Ge", "Ge", "Ge", "Ge", "Ge", "Ge", "Ge", "Ge", "Ge", "Ge", "Ge", "Ge", "Ge", "Ge", "Ge", "Ge", "Ge", "Ge", "Ge", "Ge", "Ge", "Ge", "Ge", "Ge", "Ge", "Ge", "Ge", "Ge", "Pt", "Pt", "Pt", "Pt", "Ti", "Ti", "Ti", "Ti", "Pt", "Pt", "Pt", "Pt", "Ti", "Pt", "Pt", "Ti", "Ti", "Pt", "Pt", "Ti", "Pt", "Pt", "Ti", "Ti", "Ti", "Pt", "Pt", "Pt", "Pt", "Ti", "Pt", "Pt", "Ti", "Pt", "Pt", "Ti", "Pt", "Pt", "Ti", "Ti"], "cartesian_positions_angstrom": [[0.016, 8.031, -13.624], [-4.04, 8.085, -13.604], [2.019, 2.01, -13.532], [0.061, 3.964, -13.601], [-1.887, 10.0, -13.582], [-3.996, 12.046, -13.535], [-2.094, 2.049, -13.58], [-1.99, 6.024, -13.563], [-5.909, 7.83, -11.734], [1.936, 4.215, -11.733], [-2.297, 7.984, -11.723], [-1.685, 4.068, -11.723], [-4.077, 10.043, -11.569], [0.087, 2.007, -11.568], [0.0, 6.422, -11.479], [-3.988, 5.626, -11.478], [2.018, 2.01, -10.049], [-2.008, 9.979, -9.945], [-1.986, 2.069, -9.946], [-1.996, 6.025, -9.927], [2.008, 4.015, -8.552], [-6.004, 8.032, -8.551], [-2.029, 8.018, -8.467], [-1.966, 4.031, -8.468], [4.021, 4.017, -7.144], [0.009, 8.03, -7.098], [-4.036, 8.034, -7.081], [0.039, 4.012, -7.082], [0.004, 1.993, -5.683], [0.007, 6.024, -5.673], [-4.018, 6.022, -5.672], [-4.015, 10.052, -5.683], [-2.007, 10.033, -4.257], [2.007, 2.007, -4.257], [2.007, 6.02, -4.257], [-2.007, 6.02, -4.257], [-6.02, 8.027, -2.838], [2.007, 4.013, -2.838], [-2.007, 4.013, -2.838], [-2.007, 8.027, -2.838], [0.0, 8.027, -1.419], [-4.013, 8.027, -1.419], [4.013, 4.013, -1.419], [0.0, 4.013, -1.419], [-4.013, 6.02, 0.0], [-4.013, 10.033, 0.0], [0.0, 2.007, 0.0], [0.0, 6.02, 0.0], [2.007, 6.02, 1.419], [-2.007, 6.02, 1.419], [-2.007, 10.033, 1.419], [2.007, 2.007, 1.419], [-2.007, 4.013, 2.838], [-2.007, 8.027, 2.838], [-6.02, 8.027, 2.838], [2.007, 4.013, 2.838], [4.013, 4.013, 4.257], [0.0, 4.013, 4.257], [0.0, 8.027, 4.257], [-4.013, 8.027, 4.257], [-0.004, 2.0, 5.674], [-0.001, 6.025, 5.674], [-4.031, 6.022, 5.684], [-4.0, 10.03, 5.684], [-6.018, 9.998, 7.084], [-2.014, 6.047, 7.084], [2.003, 6.016, 7.101], [-2.01, 10.029, 7.144], [-1.998, 4.041, 8.472], [1.988, 3.976, 8.472], [-6.023, 8.029, 8.555], [-2.014, 8.015, 8.554], [-0.006, 4.01, 9.933], [3.949, 3.998, 9.95], [-3.961, 4.025, 9.95], [-4.02, 8.024, 10.056], [-0.406, 2.014, 11.488], [0.391, 6.006, 11.485], [-4.018, 9.955, 11.577], [-4.026, 6.093, 11.577], [1.951, 3.703, 11.731], [-1.967, 4.314, 11.731], [-1.812, 7.925, 11.742], [-6.229, 8.113, 11.744], [-0.008, 4.008, 13.572], [-2.014, 10.027, 13.545], [-3.984, 3.904, 13.593], [3.965, 4.112, 13.593], [-4.021, 8.024, 13.541], [-5.976, 9.984, 13.612], [-2.07, 6.057, 13.614], [1.997, 6.015, 13.633], [0.306, 2.023, 15.578], [-1.994, 3.731, 15.568], [-5.719, 7.978, 15.544], [-4.05, 5.7, 15.552], [-2.324, 8.066, 15.545], [1.976, 4.286, 15.569], [-3.996, 10.344, 15.552], [-0.326, 5.994, 15.579], [-4.023, 8.022, 17.525], [-0.01, 4.009, 17.526], [-5.957, 9.954, 17.525], [-2.017, 10.03, 17.525], [0.034, 7.977, 17.525], [1.998, 6.016, 17.525], [-2.09, 6.088, 17.526], [3.958, 4.053, 17.525], [-1.703, 8.05, 19.498], [-3.979, 9.721, 19.504], [0.267, 5.995, 19.481], [1.976, 3.693, 19.471], [-0.286, 2.023, 19.482], [-4.067, 6.322, 19.504], [-1.998, 4.324, 19.471], [-6.345, 7.995, 19.498]]}}, {"contact_face": "(110)", "contact_strains_percent": [-1.8, -2.4], "area_angstrom2": 96.6, "formula": "Ge108Pt49Ti26", "electron_barrier_eV": 0.51, "hole_barrier_eV": 0.15, "interface_energy_J_per_m2": 0.94, "rough_electron_barriers_at_the_semiconductors_upper_and_lower_faces_from_the_field_in_its_middle_eV": [0.56, 0.45], "k_mesh": [4, 2, 1], "largest_force_eV_per_angstrom": 0.053, "relaxation_settled": true, "thickest_mixed_layer_angstrom": 1.6, "contact_atoms": 75, "contact_atoms_over_3.6_angstrom_from_the_semiconductors": 40, "structure_from_the_learned_potential": {"lattice_angstrom": [[8.027, 0.0, 0.0], [0.0, 12.04, 0.0], [-4.039, -1.276, 37.403]], "species": ["Pt", "Pt", "Pt", "Pt", "Pt", "Pt", "Ti", "Pt", "Pt", "Ti", "Ti", "Ti", "Ti", "Ti", "Ti", "Ti", "Pt", "Pt", "Pt", "Pt", "Pt", "Pt", "Pt", "Pt", "Ge", "Ge", "Ge", "Ge", "Ge", "Ge", "Pt", "Ge", "Ge", "Ge", "Ge", "Ge", "Ge", "Ge", "Ge", "Ge", "Ge", "Ge", "Ge", "Ge", "Ge", "Ge", "Ge", "Ge", "Ge", "Ge", "Ge", "Ge", "Ge", "Ge", "Ge", "Ge", "Ge", "Ge", "Ge", "Ge", "Ge", "Ge", "Ge", "Ge", "Ge", "Ge", "Ge", "Ge", "Ge", "Ge", "Ge", "Ge", "Ge", "Ge", "Ge", "Ge", "Ge", "Ge", "Ge", "Ge", "Ge", "Ge", "Ge", "Ge", "Ge", "Ge", "Ge", "Ge", "Ge", "Ge", "Ge", "Ge", "Ge", "Ge", "Ge", "Ge", "Ge", "Ge", "Ge", "Ge", "Ge", "Ge", "Ge", "Ge", "Ge", "Ge", "Ge", "Ge", "Ge", "Ge", "Ge", "Ge", "Ge", "Ge", "Ge", "Ge", "Ge", "Ge", "Ge", "Ge", "Ge", "Ge", "Ge", "Ge", "Ge", "Ge", "Ge", "Ge", "Ge", "Ge", "Ge", "Ge", "Ge", "Pt", "Pt", "Ti", "Ti", "Pt", "Pt", "Pt", "Pt", "Pt", "Pt", "Ti", "Ti", "Pt", "Pt", "Pt", "Pt", "Ti", "Ti", "Pt", "Pt", "Pt", "Pt", "Pt", "Pt", "Ti", "Ti", "Pt", "Pt", "Ti", "Ti", "Ti", "Ti", "Pt", "Pt", "Ti", "Ti", "Pt", "Pt", "Pt", "Pt", "Pt", "Pt", "Ti", "Ti", "Pt", "Pt", "Pt", "Pt", "Ti", "Ti"], "cartesian_positions_angstrom": [[2.025, 9.65, -17.065], [6.039, 3.633, -17.012], [0.066, 5.518, -16.788], [3.982, 5.517, -16.785], [8.009, 11.572, -16.643], [4.066, 11.572, -16.641], [6.041, 1.077, -16.193], [6.038, 7.521, -16.28], [2.021, 1.637, -16.209], [2.027, 7.019, -16.169], [4.093, 9.092, -15.587], [7.982, 9.094, -15.588], [3.828, 3.32, -15.503], [0.223, 3.328, -15.498], [2.025, 11.332, -14.963], [6.037, 5.29, -14.944], [6.036, 10.71, -14.693], [0.186, 6.71, -14.18], [3.865, 6.708, -14.169], [6.036, 2.801, -14.179], [2.021, 8.883, -14.012], [7.965, 0.82, -13.954], [4.117, 0.813, -13.947], [2.017, 4.581, -13.902], [6.037, 8.149, -13.827], [2.03, 2.061, -13.721], [0.09, 10.547, -13.213], [3.957, 10.541, -13.21], [4.338, 4.277, -12.863], [7.732, 4.272, -12.856], [6.046, 6.122, -12.208], [7.912, 2.034, -11.697], [4.154, 2.037, -11.696], [0.276, 7.163, -11.669], [3.782, 7.153, -11.648], [8.039, 9.561, -11.036], [4.022, 9.557, -11.032], [2.018, 2.028, -10.285], [2.017, 6.204, -10.118], [6.031, 1.932, -10.099], [6.001, 6.063, -9.827], [2.016, 10.041, -9.755], [6.03, 9.952, -9.743], [2.011, 4.046, -8.788], [6.02, 3.946, -8.625], [2.013, 0.149, -8.602], [6.026, 0.034, -8.531], [2.015, 8.001, -8.412], [6.029, 7.979, -8.34], [0.036, 4.013, -7.219], [3.981, 4.01, -7.216], [3.999, 0.045, -7.126], [0.024, 0.046, -7.125], [0.029, 8.002, -6.996], [3.999, 8.002, -6.995], [4.005, 2.042, -5.701], [4.009, 5.965, -5.674], [4.008, 10.067, -5.676], [0.01, 2.044, -5.702], [0.006, 5.965, -5.674], [0.008, 10.067, -5.677], [6.02, 10.033, -4.257], [6.02, 2.007, -4.257], [6.02, 6.02, -4.257], [2.007, 10.033, -4.257], [2.007, 2.007, -4.257], [2.007, 6.02, -4.257], [6.02, 12.04, -2.838], [6.02, 4.013, -2.838], [6.02, 8.027, -2.838], [2.007, 12.04, -2.838], [2.007, 4.013, -2.838], [2.007, 8.027, -2.838], [0.0, 8.027, -1.419], [0.0, 0.0, -1.419], [0.0, 4.013, -1.419], [4.013, 8.027, -1.419], [4.013, 0.0, -1.419], [4.013, 4.013, -1.419], [0.0, 10.033, 0.0], [0.0, 2.007, 0.0], [0.0, 6.02, 0.0], [4.013, 10.033, 0.0], [4.013, 2.007, 0.0], [4.013, 6.02, 0.0], [2.007, 6.02, 1.419], [2.007, 10.033, 1.419], [2.007, 2.007, 1.419], [6.02, 6.02, 1.419], [6.02, 10.033, 1.419], [6.02, 2.007, 1.419], [2.007, 8.027, 2.838], [2.007, 12.04, 2.838], [2.007, 4.013, 2.838], [6.02, 8.027, 2.838], [6.02, 12.04, 2.838], [6.02, 4.013, 2.838], [4.013, 4.013, 4.257], [4.013, 8.027, 4.257], [4.013, 0.0, 4.257], [8.027, 4.013, 4.257], [8.027, 8.027, 4.257], [8.027, 0.0, 4.257], [4.002, 6.014, 5.636], [4.026, 10.08, 5.71], [3.989, 1.962, 5.72], [8.033, 6.014, 5.636], [8.004, 10.079, 5.711], [8.044, 1.962, 5.722], [6.017, 6.017, 7.017], [2.004, 5.972, 7.044], [2.001, 10.232, 7.112], [6.015, 1.83, 7.138], [6.013, 10.119, 7.208], [2.003, 1.846, 7.225], [2.002, 8.118, 8.235], [6.017, 3.939, 8.322], [6.016, 8.012, 8.454], [2.004, 3.937, 8.474], [6.01, 12.024, 8.9], [1.997, 11.98, 8.954], [3.911, 8.083, 9.686], [0.09, 8.082, 9.687], [7.94, 3.974, 9.774], [4.093, 3.976, 9.773], [4.089, 11.795, 10.599], [7.919, 11.796, 10.605], [3.702, 6.057, 10.95], [0.297, 6.058, 10.951], [8.009, 9.242, 11.868], [4.015, 9.243, 11.868], [3.937, 3.093, 12.026], [0.056, 3.095, 12.027], [6.012, 10.756, 12.309], [1.998, 4.891, 12.384], [1.997, 11.292, 12.57], [6.008, 5.262, 12.693], [3.965, 0.829, 12.864], [0.031, 0.831, 12.866], [7.862, 6.979, 13.163], [4.157, 6.977, 13.164], [1.997, 8.817, 13.366], [6.01, 2.756, 13.435], [6.012, 8.684, 13.958], [2.0, 2.569, 13.935], [4.017, 10.546, 14.368], [8.005, 10.545, 14.369], [0.015, 4.502, 14.36], [3.979, 4.5, 14.362], [6.011, 0.275, 14.624], [1.996, 6.379, 14.704], [6.01, 6.166, 15.26], [1.997, 0.162, 15.21], [4.063, 1.961, 15.5], [7.958, 1.964, 15.498], [8.033, 8.061, 15.646], [3.988, 8.063, 15.645], [6.01, 3.534, 16.098], [1.997, 9.575, 16.131], [6.01, 10.136, 16.324], [1.997, 4.074, 16.272], [4.026, 5.606, 16.83], [0.039, 11.632, 16.833], [7.993, 5.606, 16.83], [3.954, 11.633, 16.833], [1.998, 7.095, 17.382], [6.012, 1.033, 17.349], [1.996, 1.647, 17.572], [6.01, 7.696, 17.599], [3.999, 3.174, 18.03], [7.998, 9.258, 18.148], [-0.003, 3.175, 18.033], [4.024, 9.259, 18.148], [6.01, 5.054, 18.436], [1.996, 11.088, 18.468], [1.998, 4.756, 18.946], [6.013, 10.845, 19.034], [-0.0, 6.751, 19.31], [4.001, 0.722, 19.347], [8.022, 0.723, 19.351], [3.996, 6.755, 19.311], [6.01, 2.602, 19.575], [1.997, 8.662, 19.703]]}, "structure_relaxed_in_r2scan": {"lattice_angstrom": [[8.027, 0.0, 0.0], [0.0, 12.04, 0.0], [-4.038, -1.277, 37.326]], "species": ["Pt", "Pt", "Pt", "Pt", "Pt", "Pt", "Ti", "Pt", "Pt", "Ti", "Ti", "Ti", "Ti", "Ti", "Ti", "Ti", "Pt", "Pt", "Pt", "Pt", "Pt", "Pt", "Pt", "Pt", "Ge", "Ge", "Ge", "Ge", "Ge", "Ge", "Pt", "Ge", "Ge", "Ge", "Ge", "Ge", "Ge", "Ge", "Ge", "Ge", "Ge", "Ge", "Ge", "Ge", "Ge", "Ge", "Ge", "Ge", "Ge", "Ge", "Ge", "Ge", "Ge", "Ge", "Ge", "Ge", "Ge", "Ge", "Ge", "Ge", "Ge", "Ge", "Ge", "Ge", "Ge", "Ge", "Ge", "Ge", "Ge", "Ge", "Ge", "Ge", "Ge", "Ge", "Ge", "Ge", "Ge", "Ge", "Ge", "Ge", "Ge", "Ge", "Ge", "Ge", "Ge", "Ge", "Ge", "Ge", "Ge", "Ge", "Ge", "Ge", "Ge", "Ge", "Ge", "Ge", "Ge", "Ge", "Ge", "Ge", "Ge", "Ge", "Ge", "Ge", "Ge", "Ge", "Ge", "Ge", "Ge", "Ge", "Ge", "Ge", "Ge", "Ge", "Ge", "Ge", "Ge", "Ge", "Ge", "Ge", "Ge", "Ge", "Ge", "Ge", "Ge", "Ge", "Ge", "Ge", "Ge", "Ge", "Ge", "Ge", "Ge", "Pt", "Pt", "Ti", "Ti", "Pt", "Pt", "Pt", "Pt", "Pt", "Pt", "Ti", "Ti", "Pt", "Pt", "Pt", "Pt", "Ti", "Ti", "Pt", "Pt", "Pt", "Pt", "Pt", "Pt", "Ti", "Ti", "Pt", "Pt", "Ti", "Ti", "Ti", "Ti", "Pt", "Pt", "Ti", "Ti", "Pt", "Pt", "Pt", "Pt", "Pt", "Pt", "Ti", "Ti", "Pt", "Pt", "Pt", "Pt", "Ti", "Ti"], "cartesian_positions_angstrom": [[2.024, 9.684, -17.118], [6.036, 3.655, -17.027], [0.077, 5.515, -16.745], [3.968, 5.517, -16.738], [8.041, 11.583, -16.607], [4.032, 11.583, -16.606], [6.037, 1.089, -16.225], [6.039, 7.548, -16.256], [2.02, 1.67, -16.241], [2.022, 7.013, -16.152], [4.036, 9.07, -15.587], [8.037, 9.073, -15.588], [3.828, 3.322, -15.477], [0.218, 3.328, -15.475], [2.023, 11.312, -14.957], [6.033, 5.287, -14.921], [6.036, 10.706, -14.759], [0.202, 6.663, -14.143], [3.835, 6.657, -14.128], [6.036, 2.79, -14.181], [2.021, 8.826, -13.897], [7.911, 0.811, -13.919], [4.16, 0.811, -13.917], [2.015, 4.573, -13.791], [6.029, 8.127, -13.808], [2.022, 2.013, -13.799], [0.077, 10.529, -13.226], [3.965, 10.527, -13.226], [4.359, 4.237, -12.84], [7.708, 4.232, -12.832], [6.043, 6.077, -12.255], [7.907, 1.996, -11.688], [4.15, 2.003, -11.69], [0.238, 7.16, -11.635], [3.808, 7.15, -11.615], [8.039, 9.563, -11.045], [4.019, 9.559, -11.044], [2.014, 2.003, -10.274], [2.013, 6.186, -10.129], [6.026, 1.936, -10.071], [5.995, 6.096, -9.844], [2.015, 10.036, -9.759], [6.028, 9.98, -9.745], [2.008, 4.034, -8.788], [6.017, 3.97, -8.618], [2.012, 0.125, -8.592], [6.024, 0.038, -8.51], [2.012, 7.988, -8.425], [6.025, 8.007, -8.344], [0.036, 4.015, -7.216], [3.976, 4.012, -7.212], [3.995, 0.041, -7.118], [0.026, 0.042, -7.12], [0.03, 8.001, -7.004], [3.992, 8.002, -7.004], [4.003, 2.037, -5.7], [4.008, 5.967, -5.678], [4.005, 10.062, -5.677], [0.01, 2.039, -5.702], [0.006, 5.967, -5.678], [0.01, 10.062, -5.678], [6.02, 10.033, -4.257], [6.02, 2.007, -4.257], [6.02, 6.02, -4.257], [2.007, 10.033, -4.257], [2.007, 2.007, -4.257], [2.007, 6.02, -4.257], [6.02, 12.04, -2.838], [6.02, 4.013, -2.838], [6.02, 8.027, -2.838], [2.007, 12.04, -2.838], [2.007, 4.013, -2.838], [2.007, 8.027, -2.838], [0.0, 8.027, -1.419], [0.0, 0.0, -1.419], [0.0, 4.013, -1.419], [4.013, 8.027, -1.419], [4.013, 0.0, -1.419], [4.013, 4.013, -1.419], [0.0, 10.033, 0.0], [0.0, 2.007, 0.0], [0.0, 6.02, 0.0], [4.013, 10.033, 0.0], [4.013, 2.007, 0.0], [4.013, 6.02, 0.0], [2.007, 6.02, 1.419], [2.007, 10.033, 1.419], [2.007, 2.007, 1.419], [6.02, 6.02, 1.419], [6.02, 10.033, 1.419], [6.02, 2.007, 1.419], [2.007, 8.027, 2.838], [2.007, 12.04, 2.838], [2.007, 4.013, 2.838], [6.02, 8.027, 2.838], [6.02, 12.04, 2.838], [6.02, 4.013, 2.838], [4.013, 4.013, 4.257], [4.013, 8.027, 4.257], [4.013, 0.0, 4.257], [8.027, 4.013, 4.257], [8.027, 8.027, 4.257], [8.027, 0.0, 4.257], [4.002, 6.013, 5.655], [4.031, 10.088, 5.708], [3.997, 1.968, 5.709], [8.035, 6.013, 5.655], [8.005, 10.088, 5.709], [8.039, 1.968, 5.709], [6.018, 6.018, 7.044], [2.005, 6.011, 7.077], [2.004, 10.268, 7.101], [6.018, 1.833, 7.13], [6.017, 10.132, 7.197], [2.005, 1.875, 7.189], [2.003, 8.175, 8.26], [6.017, 3.926, 8.339], [6.017, 8.036, 8.452], [2.004, 3.95, 8.477], [6.016, 12.019, 8.923], [2.002, 12.031, 8.953], [3.924, 8.077, 9.713], [0.082, 8.077, 9.713], [7.942, 3.938, 9.812], [4.092, 3.938, 9.813], [4.065, 11.759, 10.619], [7.964, 11.759, 10.62], [3.712, 6.045, 10.936], [0.288, 6.045, 10.936], [8.013, 9.24, 11.877], [4.013, 9.242, 11.877], [3.913, 3.049, 12.054], [0.086, 3.049, 12.054], [6.014, 10.798, 12.283], [2.0, 4.892, 12.354], [2.0, 11.274, 12.536], [6.012, 5.225, 12.639], [3.985, 0.791, 12.891], [0.016, 0.792, 12.892], [7.876, 6.932, 13.15], [4.149, 6.932, 13.149], [2.0, 8.733, 13.362], [6.013, 2.694, 13.469], [6.013, 8.635, 13.878], [2.0, 2.524, 13.922], [4.01, 10.488, 14.36], [8.016, 10.488, 14.36], [0.015, 4.448, 14.366], [3.984, 4.447, 14.367], [6.013, 0.214, 14.603], [1.999, 6.332, 14.664], [6.012, 6.141, 15.188], [1.999, 0.124, 15.192], [4.076, 1.913, 15.492], [7.95, 1.914, 15.493], [8.014, 8.015, 15.632], [4.01, 8.015, 15.632], [6.012, 3.545, 16.061], [1.999, 9.548, 16.072], [6.012, 10.052, 16.264], [1.999, 4.052, 16.242], [4.032, 5.594, 16.792], [0.016, 11.605, 16.792], [7.993, 5.594, 16.792], [3.981, 11.605, 16.792], [1.999, 7.099, 17.334], [6.012, 1.071, 17.31], [1.999, 1.637, 17.538], [6.012, 7.654, 17.545], [4.02, 3.196, 17.98], [7.996, 9.271, 18.102], [-0.021, 3.197, 17.982], [4.028, 9.271, 18.101], [6.012, 5.054, 18.443], [1.998, 11.083, 18.413], [1.998, 4.772, 18.91], [6.012, 10.876, 18.963], [0.013, 6.75, 19.261], [3.987, 0.729, 19.271], [8.036, 0.729, 19.273], [3.987, 6.75, 19.259], [6.012, 2.578, 19.547], [1.999, 8.664, 19.648]]}}, {"contact_face": "(031)", "contact_strains_percent": [5.1, 4.1], "area_angstrom2": 80.5, "formula": "Ge80Pt38Ti22", "electron_barrier_eV": 0.51, "hole_barrier_eV": 0.15, "interface_energy_J_per_m2": 0.83, "k_mesh": [6, 2, 1], "largest_force_eV_per_angstrom": 0.065, "relaxation_settled": true, "thickest_mixed_layer_angstrom": 0.0, "contact_atoms": 60, "contact_atoms_over_3.6_angstrom_from_the_semiconductors": 36, "structure_from_the_learned_potential": {"lattice_angstrom": [[4.013, 4.013, 0.0], [-12.04, 8.027, 0.0], [4.414, -0.624, 34.977]], "species": ["Pt", "Ti", "Pt", "Ti", "Pt", "Pt", "Ti", "Pt", "Pt", "Ti", "Pt", "Pt", "Ti", "Pt", "Pt", "Ti", "Pt", "Ge", "Ge", "Ge", "Ge", "Ge", "Ge", "Ge", "Ge", "Ge", "Ge", "Ge", "Ge", "Ge", "Ge", "Ge", "Ge", "Ge", "Ge", "Ge", "Ge", "Ge", "Ge", "Ge", "Ge", "Ge", "Ge", "Ge", "Ge", "Ge", "Ge", "Ge", "Ge", "Ge", "Ge", "Ge", "Ge", "Ge", "Ge", "Ge", "Ge", "Ge", "Ge", "Ge", "Ge", "Ge", "Ge", "Ge", "Ge", "Ge", "Ge", "Ge", "Ge", "Ge", "Ge", "Ge", "Ge", "Ge", "Ge", "Ge", "Ge", "Ge", "Ge", "Ge", "Ge", "Ge", "Ge", "Ge", "Ge", "Ge", "Ge", "Ge", "Ge", "Ge", "Ge", "Ge", "Ge", "Ge", "Ge", "Ge", "Ge", "Pt", "Ti", "Pt", "Pt", "Ti", "Pt", "Pt", "Ti", "Pt", "Pt", "Ti", "Pt", "Pt", "Ti", "Pt", "Ti", "Pt", "Ti", "Pt", "Pt", "Ti", "Pt", "Pt", "Ti", "Pt", "Pt", "Ti", "Pt", "Ti", "Pt", "Pt", "Ti", "Pt", "Ti", "Pt", "Pt", "Ti", "Pt", "Pt", "Ti", "Pt", "Pt", "Ti"], "cartesian_positions_angstrom": [[-5.161, 5.325, -15.628], [-3.26, 7.358, -15.255], [-8.06, 5.919, -14.891], [-10.077, 7.79, -14.945], [-6.049, 7.93, -14.849], [-8.223, 9.86, -14.551], [2.821, 4.174, -14.13], [0.785, 2.38, -14.038], [0.458, 5.174, -13.916], [-1.612, 3.458, -13.557], [-5.242, 3.454, -13.411], [-3.316, 5.397, -13.405], [-6.037, 5.993, -13.078], [-8.182, 7.812, -12.843], [-3.938, 8.062, -12.749], [-6.006, 9.546, -12.869], [-11.267, 7.882, -12.655], [-0.144, 6.026, -11.657], [0.046, 1.983, -11.638], [-8.201, 9.899, -11.444], [-3.919, 6.2, -11.182], [-8.021, 6.008, -11.171], [-2.062, 2.092, -10.23], [1.888, 2.068, -9.996], [-1.894, 6.007, -9.888], [-6.136, 9.977, -9.904], [-5.983, 5.991, -9.826], [2.004, 4.123, -8.66], [-1.977, 3.955, -8.578], [-10.077, 8.057, -8.575], [-1.949, 7.988, -8.45], [-6.016, 8.017, -8.445], [0.032, 4.017, -7.159], [3.976, 4.044, -7.151], [-8.071, 8.031, -7.105], [-3.946, 4.003, -7.08], [-3.988, 8.022, -7.062], [0.008, 2.021, -5.699], [-8.031, 6.032, -5.67], [-8.041, 10.058, -5.701], [0.004, 6.0, -5.684], [-4.003, 6.01, -5.662], [-6.02, 10.033, -4.257], [-2.007, 6.02, -4.257], [-6.02, 6.02, -4.257], [2.007, 2.007, -4.257], [-2.007, 2.007, -4.257], [-10.033, 8.027, -2.838], [-2.007, 8.027, -2.838], [-6.02, 8.027, -2.838], [2.007, 4.013, -2.838], [-2.007, 4.013, -2.838], [-4.013, 8.027, -1.419], [0.0, 4.013, -1.419], [-4.013, 4.013, -1.419], [-8.027, 8.027, -1.419], [4.013, 4.013, -1.419], [-8.027, 6.02, 0.0], [0.0, 6.02, 0.0], [-4.013, 6.02, 0.0], [-8.027, 10.033, 0.0], [0.0, 2.007, 0.0], [-2.007, 6.02, 1.419], [2.007, 2.007, 1.419], [-2.007, 2.007, 1.419], [-6.02, 6.02, 1.419], [-6.02, 10.033, 1.419], [-2.007, 8.027, 2.838], [2.007, 4.013, 2.838], [-2.007, 4.013, 2.838], [-6.02, 8.027, 2.838], [-10.033, 8.027, 2.838], [0.0, 4.013, 4.257], [-8.027, 8.027, 4.257], [4.013, 4.013, 4.257], [-4.013, 4.013, 4.257], [-4.013, 8.027, 4.257], [0.04, 6.006, 5.71], [-8.093, 10.035, 5.665], [-0.031, 2.005, 5.713], [-3.967, 6.024, 5.68], [-8.052, 6.024, 5.657], [-6.016, 6.034, 7.024], [-6.081, 10.074, 7.037], [-1.955, 5.991, 7.14], [1.968, 2.064, 7.148], [-2.001, 1.899, 7.222], [-6.058, 8.054, 8.406], [-5.901, 4.069, 8.473], [-10.153, 8.043, 8.467], [-1.883, 3.955, 8.556], [2.06, 3.928, 8.795], [-4.015, 8.048, 9.744], [-8.126, 7.852, 9.754], [-3.83, 4.172, 10.003], [-0.046, 4.067, 10.199], [-11.91, 8.011, 10.231], [-0.735, 6.189, 11.234], [-6.015, 4.516, 11.435], [-8.093, 5.991, 11.319], [-3.845, 6.245, 11.416], [-5.997, 8.059, 11.653], [-8.722, 8.652, 11.97], [-6.793, 10.592, 11.981], [1.654, 2.598, 12.137], [-0.42, 0.869, 12.49], [-0.738, 3.66, 12.605], [-2.784, 1.878, 12.717], [-3.799, 4.202, 13.129], [-5.98, 6.127, 13.423], [-1.935, 6.285, 13.52], [-3.962, 8.134, 13.466], [-8.757, 6.704, 13.824], [-6.87, 8.739, 14.204], [-7.992, 11.076, 14.277], [-10.03, 9.069, 14.301], [1.554, 3.899, 14.411], [-0.628, 1.998, 14.942], [-3.539, 2.37, 15.199], [-1.574, 4.43, 15.246], [-4.646, 4.89, 15.418], [-2.745, 7.138, 15.871], [-7.141, 6.117, 15.897], [-5.119, 8.28, 15.959], [-10.097, 6.8, 16.104], [-8.26, 8.94, 16.539], [3.253, 3.707, 16.712], [1.204, 1.761, 16.842], [0.663, 4.517, 17.022], [-1.515, 2.634, 17.448], [-2.484, 5.178, 17.59], [-4.476, 3.324, 17.658], [-4.855, 6.323, 17.68], [-2.951, 8.564, 18.136], [-6.059, 9.013, 18.299], [-8.102, 7.055, 18.354], [-10.969, 7.448, 18.61], [-9.144, 9.549, 19.149], [2.452, 4.381, 19.26], [0.405, 2.385, 19.283]]}, "structure_relaxed_in_r2scan": {"lattice_angstrom": [[4.013, 4.013, 0.0], [-12.04, 8.027, 0.0], [4.456, -0.606, 34.921]], "species": ["Pt", "Ti", "Pt", "Ti", "Pt", "Pt", "Ti", "Pt", "Pt", "Ti", "Pt", "Pt", "Ti", "Pt", "Pt", "Ti", "Pt", "Ge", "Ge", "Ge", "Ge", "Ge", "Ge", "Ge", "Ge", "Ge", "Ge", "Ge", "Ge", "Ge", "Ge", "Ge", "Ge", "Ge", "Ge", "Ge", "Ge", "Ge", "Ge", "Ge", "Ge", "Ge", "Ge", "Ge", "Ge", "Ge", "Ge", "Ge", "Ge", "Ge", "Ge", "Ge", "Ge", "Ge", "Ge", "Ge", "Ge", "Ge", "Ge", "Ge", "Ge", "Ge", "Ge", "Ge", "Ge", "Ge", "Ge", "Ge", "Ge", "Ge", "Ge", "Ge", "Ge", "Ge", "Ge", "Ge", "Ge", "Ge", "Ge", "Ge", "Ge", "Ge", "Ge", "Ge", "Ge", "Ge", "Ge", "Ge", "Ge", "Ge", "Ge", "Ge", "Ge", "Ge", "Ge", "Ge", "Ge", "Pt", "Ti", "Pt", "Pt", "Ti", "Pt", "Pt", "Ti", "Pt", "Pt", "Ti", "Pt", "Pt", "Ti", "Pt", "Ti", "Pt", "Ti", "Pt", "Pt", "Ti", "Pt", "Pt", "Ti", "Pt", "Pt", "Ti", "Pt", "Ti", "Pt", "Pt", "Ti", "Pt", "Ti", "Pt", "Pt", "Ti", "Pt", "Pt", "Ti", "Pt", "Pt", "Ti"], "cartesian_positions_angstrom": [[-5.248, 5.292, -15.562], [-3.278, 7.334, -15.216], [-8.068, 5.936, -14.85], [-10.135, 7.765, -14.95], [-6.037, 7.939, -14.84], [-8.284, 9.825, -14.526], [2.762, 4.154, -14.128], [0.796, 2.348, -14.016], [0.404, 5.125, -13.916], [-1.667, 3.446, -13.544], [-5.247, 3.446, -13.364], [-3.32, 5.399, -13.411], [-6.057, 6.008, -13.072], [-8.195, 7.806, -12.835], [-3.976, 8.037, -12.767], [-5.999, 9.597, -12.897], [-11.344, 7.885, -12.651], [-0.16, 5.967, -11.638], [0.083, 2.001, -11.61], [-8.163, 9.879, -11.411], [-3.926, 6.171, -11.19], [-8.034, 5.984, -11.152], [-2.065, 2.118, -10.214], [1.923, 2.075, -9.968], [-1.906, 6.011, -9.865], [-6.126, 9.986, -9.874], [-5.986, 5.978, -9.828], [2.022, 4.132, -8.635], [-1.978, 3.962, -8.542], [-10.064, 8.065, -8.551], [-1.954, 7.991, -8.434], [-6.013, 8.007, -8.448], [0.036, 4.031, -7.144], [3.99, 4.052, -7.133], [-8.059, 8.029, -7.097], [-3.953, 4.01, -7.066], [-3.993, 8.021, -7.058], [0.013, 2.028, -5.693], [-8.032, 6.029, -5.669], [-8.038, 10.056, -5.698], [0.005, 6.008, -5.677], [-4.003, 6.016, -5.658], [-6.02, 10.033, -4.257], [-2.007, 6.02, -4.257], [-6.02, 6.02, -4.257], [2.007, 2.007, -4.257], [-2.007, 2.007, -4.257], [-10.033, 8.027, -2.838], [-2.007, 8.027, -2.838], [-6.02, 8.027, -2.838], [2.007, 4.013, -2.838], [-2.007, 4.013, -2.838], [-4.013, 8.027, -1.419], [0.0, 4.013, -1.419], [-4.013, 4.013, -1.419], [-8.027, 8.027, -1.419], [4.013, 4.013, -1.419], [-8.027, 6.02, 0.0], [0.0, 6.02, 0.0], [-4.013, 6.02, 0.0], [-8.027, 10.033, 0.0], [0.0, 2.007, 0.0], [-2.007, 6.02, 1.419], [2.007, 2.007, 1.419], [-2.007, 2.007, 1.419], [-6.02, 6.02, 1.419], [-6.02, 10.033, 1.419], [-2.007, 8.027, 2.838], [2.007, 4.013, 2.838], [-2.007, 4.013, 2.838], [-6.02, 8.027, 2.838], [-10.033, 8.027, 2.838], [0.0, 4.013, 4.257], [-8.027, 8.027, 4.257], [4.013, 4.013, 4.257], [-4.013, 4.013, 4.257], [-4.013, 8.027, 4.257], [0.027, 6.003, 5.702], [-8.087, 10.036, 5.657], [-0.033, 1.998, 5.708], [-3.983, 6.026, 5.678], [-8.049, 6.026, 5.653], [-6.025, 6.043, 7.036], [-6.076, 10.075, 7.028], [-1.971, 5.987, 7.127], [1.972, 2.063, 7.124], [-2.016, 1.9, 7.207], [-6.058, 8.071, 8.418], [-5.916, 4.063, 8.46], [-10.14, 8.044, 8.455], [-1.92, 3.954, 8.549], [2.062, 3.912, 8.793], [-4.008, 8.068, 9.74], [-8.118, 7.875, 9.779], [-3.873, 4.18, 9.993], [-0.082, 4.039, 10.196], [-11.885, 8.078, 10.23], [-0.674, 6.176, 11.247], [-6.036, 4.461, 11.479], [-8.066, 6.01, 11.357], [-3.839, 6.248, 11.422], [-5.987, 8.043, 11.666], [-8.728, 8.646, 11.997], [-6.803, 10.6, 11.96], [1.691, 2.598, 12.141], [-0.391, 0.908, 12.507], [-0.773, 3.684, 12.609], [-2.745, 1.889, 12.727], [-3.745, 4.238, 13.122], [-6.005, 6.11, 13.431], [-1.892, 6.305, 13.54], [-3.973, 8.114, 13.441], [-8.762, 6.718, 13.806], [-6.8, 8.762, 14.158], [-7.955, 11.089, 14.249], [-10.005, 9.09, 14.345], [1.555, 3.896, 14.392], [-0.592, 2.003, 14.945], [-3.523, 2.361, 15.166], [-1.554, 4.447, 15.274], [-4.596, 4.904, 15.374], [-2.726, 7.147, 15.869], [-7.166, 6.156, 15.913], [-5.089, 8.286, 15.929], [-10.069, 6.824, 16.099], [-8.244, 8.952, 16.509], [3.263, 3.684, 16.639], [1.201, 1.757, 16.881], [0.664, 4.503, 17.009], [-1.518, 2.62, 17.419], [-2.493, 5.171, 17.585], [-4.428, 3.294, 17.606], [-4.855, 6.313, 17.647], [-2.979, 8.559, 18.141], [-6.057, 9.005, 18.234], [-8.098, 7.073, 18.351], [-10.992, 7.445, 18.574], [-9.125, 9.566, 19.128], [2.436, 4.372, 19.173], [0.386, 2.377, 19.276]]}}], "notes_on_the_results": {"notes": ["in 1 of its 3 cells the two crystals have mixed, so the interface isn't abrupt: the barrier there is that of the mixed layer found, and not of the contact's own crystal and face, and the interface energy includes the heat of that reaction, as far as this thin cell and short search let it go", "the search could add or remove atoms at the chemical potentials given, as if from a reservoir, and the interface energy includes what that gained; had the two crystals been their only source, with pure elements left over, the same cells would give 1.09 J/m², or less if those elements reacted in turn"]}, "run_times": ["structure search with the learned potential PET-MAD, 4 runs (116 to 183 atoms): 677 to 1,108 s each on 16 vCPUs (AMD EPYC).", "r²SCAN relaxation in our DFT code, 2 runs (116 to 140 atoms): 111 to 183 s each on 16 vCPUs (AMD EPYC, Intel Xeon).", "r²SCAN single point in our DFT code (116 atoms): 371 s on 16 vCPUs (AMD EPYC).", "r²SCAN relaxation in our DFT code (183 atoms): 477 s on 60 vCPUs (AMD EPYC).", "r²SCAN single point in our DFT code (183 atoms): 160 s on 60 vCPUs (Intel Xeon).", "r²SCAN single point in our DFT code (140 atoms): 179 s on 16 vCPUs (AMD EPYC)."]}